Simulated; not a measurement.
{"step": "Si2Cl6* → SiCl2SiCl3* + Cl*", "face": "ScSi(010)", "about": "Part of a network of reactions for the thermal atomic layer deposition of ScSi on itself. The slab was cut from the crystal at rev-vdW-DF2's lattice (a = 3.975, b = 9.870, c = 3.658 Å), and is 7.6 Å thick, with its lowest 50% of atoms held and Sc and Si outermost. In rev-vdW-DF2 it had the lowest surface energy of 26 endings of 9 low-index faces that aren't polar, each in its smallest cell, at chemical potentials midway between those of the film's equilibria with its two neighbouring solids. In rev-vdW-DF2's tests of this slab with Cl, CO and an adatom, a finer k-mesh than the energies' moved an energy of adsorption by up to 0.01 eV (0.6%), a wider cell (where the site was the same) by 0.007 eV (0.3%), and more held layers by 0.02 eV (1.1%), where the percentages are of those energies' mean size. Its low work function can bring the program's warning of density in the vacuum, but 7.5 Å more vacuum moved the energies of HN(CH₃)₂, CH₃ and Br by at most 0.001 eV (0.1% of their binding).", "method": "Plane-wave PAW DFT in our DFT code. rev-vdW-DF2 made the structures and vibrations, from starts that learned potentials proposed, and r²SCAN+rVV10, optB88-vdW and RPBE are single points on those structures. optB88-vdW is close kin to rev-vdW-DF2, so their agreement shows little, and RPBE has no dispersion, so it binds large fragments too weakly. A star marks what is adsorbed. Each fragment is alone in its cell on a clean face, where a film that grows is crowded and rough. Energies are electronic, with no zero-point energy unless they say so. The slab is Sc32Si32, with its lowest 32 atoms held, in a cell of 1.16 nm² by 27.5 Å, with a dipole correction. Its k-mesh is 2×2 shifted for structures and 3×3 for energies, which are extrapolated from a Gaussian smearing of 0.2 eV. Each energy had a search for lower electronic states. rev-vdW-DF2's also tested for a magnet, and the other methods have spin only where it found one. Wavenumbers are with the slab held still, so by the reduced mass the stretch of a bond to one of its atoms is too low, by up to about half where that atom is much the lighter. Reactants and products are each at their lowest found, and apart, from runs that aren't among those timed here. For a metal complex that any cycle doses, a whole silane, H2, O2, O3 and N2O, that is only among the forms in which it lands from the gas. Free molecules and solids were relaxed in rev-vdW-DF2 too, in cells and meshes of their own, and each method has one cutoff for them and the slab. Atoms count as bonded within 1.22 times the sum of their covalent radii plus 0.1 Å, and hollows of different stacking aren't told apart.", "search": "The learned potential PET-MAD began 18 scans and 40 guesses with the bonds half made, and refined the lowest. DFT tried 1 of the lowest paths, and a lower one may exist. Moves between sites and conformers are taken to be faster than the step. One calculator jumped between all these structures, which is the likely cause of any warning on its trajectory's energy.", "known_errors": ["Against 15 barriers of small molecules on Ru, Rh, Ir and NiAl, derived from measurements (three are those of functionals that match molecular beams, one of them RPBE), the mean absolute error was 0.41 eV (46% of the mean size) in rev-vdW-DF2, 0.50 (55%) in r²SCAN+rVV10, 0.35 (39%) in optB88-vdW and 0.16 (18%) in RPBE. On average rev-vdW-DF2 put the 7 from the gas 0.56 eV (77%) too low, the 5 splittings on the surface 0.29 eV (31%) too low and the 3 recombinations 0.28 eV (22%) too high. In rev-vdW-DF2, 29 differences between them of over 0.2 eV (0.87 on average) were 58% off, and 86% had the right sign. So rev-vdW-DF2 missed our pass mark (0.2 eV and 25%, with differences under 50% off and 85% right in sign). RPBE met it. Trends between faces are barely tested. No measured case had a halogen, a precursor or a large ligand, or was on Mo or a silicide.", "A random 162 steps were searched again on PET-MAD alone, about three times as hard and from another seed. In rev-vdW-DF2 its top was over 0.1 eV lower (about 14% of a typical barrier) in 24, and that much higher in 11. Only 10 of the lower ones were converged saddles that lead to the products, and those were at most 0.5 eV lower.", "As a test of the program alone, VASP made r²SCAN+rVV10 single points on the same structures for 1099 steps of smaller fragments without spin. Its barriers differed from our DFT code's by a mean 0.004 eV (0.6% of their mean size), and by at most 0.03."], "outcome": "On the lowest proposed path DFT found no saddle, and its start relaxed straight to the products. The top is no stationary point: DFT relaxed it with its reacting coordinates held where PET-MAD's path was highest, and with springs on any other bond within the adsorbate that was about to part.", "reaction_energy_eV": {"rev-vdW-DF2": -1.11, "r²SCAN+rVV10": -1.12, "optB88-vdW": -1.11, "RPBE": -0.99, "range": "0.13 eV, 12% of their mean size (0.01 eV without RPBE)", "signs": "agree"}, "in_rev-vdW-DF2": {"apart": {"Si2Cl6*": "Cl to 1 Sc (×4); Si to 2 Sc", "Cl*": "Cl to 2 Sc", "SiCl2SiCl3*": "Cl to 1 Sc (×3); Si to 2 Sc and 1 Si; Cl to 2 Sc"}, "along_the_path": {"top": {"eV_against_the_top_on_the_structures_mesh": 0.0, "parting_Si5–Cl8_Å": 2.17, "bonded": "Cl to 1 Sc (×3); Si to 1 Sc; Cl to 2 Sc"}, "after": {"eV_against_the_top_on_the_structures_mesh": -0.38, "parting_Si5–Cl8_Å": 3.33, "bonded": "Cl to 1 Sc (×3); Si to 1 Sc; Cl to 2 Sc"}}, "at_the_top": {"bonds_to_the_slab_Å": {"Cl1–Sc(s)": [2.59], "Cl4–Sc(s)": [2.62], "Si5–Sc(s)": [2.76], "Cl6–Sc(s)": [2.56, 2.79], "Cl8–Sc(s)": [2.65]}, "own_bonds_Å": {"Cl1–Si2": 2.22, "Si2–Cl3": 2.08, "Si2–Cl4": 2.21, "Si2–Si5": 2.54, "Si5–Cl6": 2.61, "Si5–Cl7": 2.13, "Si5–Cl8": 2.17}, "bader_charge_e": -1.63, "bader_charges_e": {"Cl1": -0.74, "Si2": 1.59, "Cl3": -0.71, "Cl4": -0.75, "Si5": 1.19, "Cl6": -0.72, "Cl7": -0.71, "Cl8": -0.77}, "work_function_eV": {"clean": 2.93, "with_it": 4.34}, "d_band_centre_of_the_bonded_atoms_when_clean_eV": 1.38, "largest_move_of_a_slab_atom_Å": 0.22, "wavenumbers_cm-1": "32 41 47 54 66 71 85 88 102 118 132 133 160 161 185 207 214 234 242 363 394 415 453 508", "structure_Å": "Cl1 0.00 0.00 2.66; Si2 -2.10 0.40 3.28; Cl3 -1.68 0.69 5.30; Cl4 -2.43 2.50 2.68; Si5 -4.16 -0.90 2.58; Cl6 -6.56 -1.85 2.20; Cl7 -4.81 -0.75 4.60; Cl8 -3.09 -2.78 2.67; Sc(s) 0.06 -0.20 0.07; Sc(s) -2.83 2.45 0.10; Sc(s) -5.38 -0.33 0.18; Sc(s) -7.70 -2.85 0.14; Sc(s) -2.42 -2.92 0.11"}}, "notes": ["In rev-vdW-DF2, r²SCAN+rVV10, optB88-vdW, RPBE the top lies below the reactants or the products, so the barrier is at least the rise to the higher of those."], "doubts": ["Some of these results are doubtful; see the notes after them."], "notes_on_the_results": {"doubts": ["SiCl2SiCl3* is 0.14 eV higher in rev-vdW-DF2 in the lowest pose found with no bond past the usual limit.", "On PET-MAD the molecule broke as it landed in 72 of 112 tries, so it probably also has a faster way to split than this one."]}, "run_times": ["a search for a fragment's poses with the learned potential PET-MAD (72 atoms): 741 s on 16 vCPUs (AMD EPYC).", "a search for a step's saddles with the learned potential PET-MAD (72 atoms): 536 s on 16 vCPUs (Intel Xeon).", "rev-vdW-DF2 search for a saddle and its ends in our DFT code, with the learned potential PET-MAD choosing the steps (72 atoms): 1,041 s on 16 vCPUs (Intel Xeon).", "rev-vdW-DF2 relaxation of a slab in our DFT code (64 atoms): 66 s on 16 vCPUs (Intel Xeon).", "rev-vdW-DF2 single point on a slab in our DFT code, with a search for lower electronic states, 3 runs (64 to 72 atoms): 44 to 469 s each on 16 vCPUs (Intel Xeon).", "r²SCAN+rVV10 single point on a slab in our DFT code, with a search for lower electronic states, 2 runs (64 to 72 atoms): 88 to 309 s each on 16 vCPUs (AMD EPYC, Intel Xeon).", "optB88-vdW single point on a slab in our DFT code, with a search for lower electronic states, 2 runs (64 to 72 atoms): 53 to 57 s each on 16 vCPUs (AMD EPYC, Intel Xeon).", "RPBE single point on a slab in our DFT code, with a search for lower electronic states, 2 runs (64 to 72 atoms): 30 to 38 s each on 16 vCPUs (AMD EPYC).", "rev-vdW-DF2 relaxation of a held top in our DFT code, with the learned potential PET-MAD choosing the steps (72 atoms): 163 s on 16 vCPUs (Intel Xeon).", "rev-vdW-DF2 force constants of an adsorbate by finite differences in our DFT code, 2 runs (72 atoms): 353 to 471 s each on 16 vCPUs (AMD EPYC, Intel Xeon)."]}